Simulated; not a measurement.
{"formula": "MgAu2", "space_group": "Cmcm", "property": "band gap", "method": {"name": "HSE06, without phonons or spin–orbit coupling", "program": "dft", "known_error": "In our tests HSE06 closed several narrow gaps, of up to 0.3 eV, and an optical one of 0.75 eV. A zero can also be false where the real crystal has a lower symmetry."}, "structure": {"cell": {"a": 3.898, "b": 12.835, "c": 4.171}, "sites": [["Mg", "4c", 0, 0.094, 0.25], ["Au", "4c", 0, 0.4255, 0.25], ["Au", "4c", 0, 0.7533, 0.25]], "relaxed_in": "r²SCAN", "starting_structure": "a calculated one from the Materials Project"}, "values": {"band_gap_eV": 0.0, "band_gap_with_spin_orbit_eV": null}, "ground_state": {"method": "r²SCAN", "program": "dft", "energy_above_hull_meV_per_atom": 4, "band_gap_eV": 0.0, "band_gap_with_spin_orbit_eV": 0.0, "magnetic_order": "none"}, "notes_on_the_results": {"notes": ["HSE06 with spin–orbit coupling wasn't run, since so plain a metal would have no gap with it either."]}, "run_times": {"this_property": ["HSE06 single point with band energies (6 atoms, 189 k-points, bands at 12 k-points): 21 s on 16 vCPUs (AMD EPYC)."]}}